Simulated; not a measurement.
{"title": "the dangling bond of (*Ge)₂(*SiH)Ge• taking F from HF, on Si₀.₅Ge₀.₅(100)-(2×1), with one H on each dimer atom", "sort": "a dangling bond's halogenation", "process": "chemical etching, by neutral molecules or atoms in a vacuum, with no ions, light or solvent", "equation": "(*Ge)₂(*SiH)Ge• + HF(g) → (*Ge)₂(*SiH)GeF + H(g)", "notation": "A star marks an atom that is bound to the rest of the solid, a dot a dangling bond, and (g) one molecule or atom in the gas.", "surface": "Si₀.₅Ge₀.₅(100)-(2×1), with one H on each dimer atom. On the reacting Ge atom, H was taken off, which leaves a dangling bond.", "molecules": ["HF, hydrogen fluoride"], "series": [{"series": "A dangling bond takes a halogen from a molecule (the surface: Si₀.₅Ge₀.₅(100)-(2×1), with one H on each dimer atom; the site: 1; the atom's end groups: none; the atom's bonds to the solid: 3)", "what_changes": "the etchant", "here": "HF"}, {"series": "A dangling bond takes a halogen from a molecule (the etchant: HF; the atom's end groups: none; the atom's bonds to the solid: 3)", "what_changes": "the surface and its site", "here": "Si₀.₅Ge₀.₅(100)-(2×1), with one H on each dimer atom; site 1; (*Ge)₂(*SiH)Ge"}], "method": {"slab": "The slab was cut from the bulk crystal, with 7 atomic layers and an H-capped back. The lowest 2 layers and their H are held. For this record DFT relaxed all but the 32 held atoms of the slab's 79 (Ge₂₈Si₂₈H₂₃), in a periodic cell of 11.07 by 11.07 Å at 90° (1.22 nm²) that is 22.5 Å high. The cell's sides and the held atoms' places were set beforehand, with our DFT code, another plane-wave PAW code.", "dft": "Plane-wave PAW DFT in VASP 6.6.1, with a cutoff of 500 eV, a 2×2 mesh of k-points shifted from Γ by 0.5 and 0.5 of a step, Gaussian smearing of 0.01 eV and a dipole correction. Each gas is one molecule in a box, at the same cutoff. The PAW datasets are VASP's F_GW_new, Ge_GW, Ge_d, H_GW and Si, whose projectors are applied in real space on slabs. Of an element's two, the one with the d shell as valence is for its atoms in the bonds that the search named, those that leave, those bound to N, O or F before the step, and a gas's. Structures were converged on r²SCAN+rVV10's own forces, to 0.03 eV/Å unless a doubt says otherwise, by our optimiser, in which a learned potential only chooses the next point. Each energy is then a single point from a fresh start, with its total moment held at a whole number. Where a closed shell on a slab had orbitals that polarise easily, or a narrow gap, a start with opposed moments was tried too, and a triplet if that won, if the gap was narrow or, in r²SCAN+rVV10, if one atom had filled and empty levels close together. A molecule with a small gap was tried at other total moments. Other methods began from r²SCAN+rVV10's moments, and on a slab kept an open shell's total. The lowest state is given, and that search can miss a lower one. The values in HSE06-D3(BJ), rev-vdW-DF2 and RPBE are such single points on r²SCAN+rVV10's structures, and not those methods' own minima or saddles. RPBE has no dispersion term, so can put a state that dispersion binds, as it does a large adsorbed molecule, far too high. Short launches in RPBE start each run, seed its spins, and print the charges of r²SCAN+rVV10's orbitals, which they then hold still. Their energies and forces, of which VASP can warn, aren't used. HSE06's exact exchange is on VASP's coarser grid (PRECFOCK = Fast), which by an estimate puts about 1% of such cases off by 0.02 to 0.05 eV, or over 10% of a small value.", "search": "Paths were searched with the potential PET-MAD (PET-MAD-S 1.6, learned from r²SCAN without spin), with D3(BJ) added. From 1 choice of reacting atoms it relaxed 240 poses with the bonds half made, tried to climb from 48 of them to saddles, and drove the bonds from 78 other starts, and found 0 paths. A path, or another reaction altogether, may exist. Beside those counts, a second search from 40 new starts, with another learned potential, offered DFT no further path. The lowest product was also sought by a second search, from new starts.", "zero_point_terms": "They are harmonic, from the vibrations of 7 atoms at and around the reacting bonds, with all the others held. DFT's are from central differences of 0.03 Å, which soften the turning of an X–H, so that a free H₂'s or HF's reads up to about 200i cm⁻¹. "}, "known_errors": ["For five abstractions of H from silanes and germane by H or Br atoms in the gas, whose measured activation energies are 0.03 to 0.22 eV, r²SCAN+rVV10 and HSE06-D3(BJ) gave no barrier, and CCSD(T) on r²SCAN+rVV10's paths was 67% too low, so all missed our mark. These checks, and any counts of repeated searches, are from calculations in our DFT code, another code. The quickest 26 of 28 steps that were searched afresh in both codes had the same sort of outcome, though in one a search found only a part of the path. Their r²SCAN+rVV10 barriers and other energies differed by a mean 0.018 eV (under 2%), and by at most 0.05 eV but for two reaction energies (0.13 and 0.28 eV), whose searches probably found different products. The other 2 weren't compared.", "In a random 44 steps with a whole barrier, a harder search from another seed moved that by a mean 0.04 eV (3%), and lowered no highest saddle by over 0.05 eV, but in two it found only a barrier 0.3 or 0.5 eV (5 or 48%) higher. Of eight with a partial or stray path, it lowered one by 1.05 eV (75% of those barriers' mean). Of 11 with no barrier, it gave a saddle in one. ", "Energies are electronic ones, extrapolated to no smearing, with no zero-point, thermal or entropy terms and no spin–orbit coupling. They hold for this slab and coverage, and the slab's size wasn't varied for this case."], "doubts": ["Semilocal DFT spreads an unpaired electron too widely, which usually lowers a radical's barriers, and can remove them.", "The alloy is one random arrangement, with each layer half Ge and every dimer Si–Ge, whereas Ge gathers at a real face."], "reacting_bonds": {"mechanism_searched": "The reacting Ge atom takes F from the molecule, whose rest leaves as a radical. Its taking H instead wasn't searched, and may be easier.", "where_the_product's_search_began": "directly", "bonds_to_form": ["Ge52–F80"], "bonds_to_break": ["F80–H81"]}, "outcome": "No path for this step was found, so the barrier is unknown. The search ended thus: “The search with the potential found no path.” The product is the lowest that a separate search with the potential found, relaxed by DFT.", "values": [{"quantity": "barrier", "definition": "No path was found.", "eV": null}, {"quantity": "reaction energy", "definition": "The energy of the products apart less that of the reactants apart. It's negative where the step releases energy.", "eV": {"r²SCAN+rVV10": 1.1, "HSE06-D3(BJ)": 1.17, "rev-vdW-DF2": 1.25, "RPBE": 1.27}, "agreement": "The slab's 3 methods with dispersion agree on the sign, and span 0.15 eV, or 14% of r²SCAN+rVV10's value. RPBE, without dispersion, has the same sign as r²SCAN+rVV10.", "zero_point_term_to_add_eV": {"r²SCAN+rVV10": -0.19}}], "states": {"about": "All of these are r²SCAN+rVV10's, unless a key names another method. An atom's number is its place in the cell, and a bonded neighbour is any atom within about 1.3 times the sum of the covalent radii, which at a saddle can be a mere contact. Stiff vibrations are the harmonic ones above 1300 cm⁻¹, of the atoms around the reacting bonds alone. An atom's moment is that within its Voronoi cell. A slab's gap and edges are those of the whole thin slab at its k-points, surface states and underside included, so they aren't the material's own. Those points omit Γ, so they can overstate even the slab's gap, and serve only to compare states. Where a molecule has no bound empty level, its LUMO is a state of its box. The dipole is the whole cell's, and is positive where its positive end is on top. Bader's charges are left out where their basins were doubtful, and on a slab with covalent bonds between like atoms, where their signs can mislead. Hirshfeld's are on another scale, and are usually several times smaller. ", "in_order": [{"state": "the surface before the step", "is": "a minimum", "stiff_vibrations_per_cm": [2157], "bonded_neighbours_Å": {"Ge52": "Ge44 2.45, Ge45 2.46, Si49 2.46"}, "hirshfeld_charges_e": {"Ge52": 0.01}, "moments_muB": {"cell": 1.0, "Ge52": 0.59}, "gap_eV": {"r²SCAN+rVV10": 0.89, "HSE06-D3(BJ)": 1.23}, "band_edges_from_the_vacuum_eV": {"r²SCAN+rVV10": {"highest_filled": -5.01, "lowest_empty": -4.12}, "HSE06-D3(BJ)": {"highest_filled": -5.17, "lowest_empty": -3.94}}, "dipole_e_Å": -0.01}, {"state": "the arriving gas", "is": "a molecule of HF", "lengths_Å": {"F80–H81": 0.92}, "stiff_vibrations_per_cm": [4055], "bonded_neighbours_Å": {"F80": "H81 0.92", "H81": "F80 0.92"}, "hirshfeld_charges_e": {"F80": -0.22, "H81": 0.22}, "homo_lumo_gap_eV": {"r²SCAN+rVV10": 9.72, "HSE06-D3(BJ)": 10.73}}, {"state": "the surface after the step", "is": "a minimum", "lengths_Å": {"Ge52–F80": 1.77}, "stiff_vibrations_per_cm": [2167], "bonded_neighbours_Å": {"Ge52": "F80 1.77, Ge44 2.44, Ge45 2.45, Si49 2.46", "F80": "Ge52 1.77"}, "hirshfeld_charges_e": {"Ge52": 0.18, "F80": -0.26}, "gap_eV": {"r²SCAN+rVV10": 1.65, "HSE06-D3(BJ)": 2.04}, "band_edges_from_the_vacuum_eV": {"r²SCAN+rVV10": {"highest_filled": -5.38, "lowest_empty": -3.73}, "HSE06-D3(BJ)": {"highest_filled": -5.6, "lowest_empty": -3.56}}, "dipole_e_Å": -0.22}, {"state": "the leaving gas", "is": "an atom of H", "bonded_neighbours_Å": {"H81": "none"}, "hirshfeld_charges_e": {"H81": 0.0}, "moments_muB": {"molecule": 1.0, "H81": 1.0}}]}, "structures": {"about": "Positions in Å of the reacting groups and the atoms that hold them, with the vacuum along +z. The minima and saddles are r²SCAN+rVV10's. The slab is periodic in its plane, so two bonded atoms may be printed a cell apart.", "the surface before the step": "Ge44 6.83 1.43 13.95; Ge45 9.64 4.23 13.86; Si49 6.06 5.09 15.13; Ge52 7.78 3.32 15.19", "the surface after the step": "Ge44 6.82 1.40 13.95; Ge45 9.66 4.24 13.86; Si49 6.04 5.11 15.13; Ge52 7.75 3.34 15.10; F80 8.21 2.97 16.77"}, "run_times": ["r²SCAN+rVV10 relaxation in VASP, with the learned potential PET-MAD choosing the steps (79 atoms): 1,689 s on 16 vCPUs (Intel Xeon).", "r²SCAN+rVV10 single point in VASP, after a rough start in RPBE, 4 runs (79 to 80 atoms): 336 to 617 s each on 32 vCPUs (AMD EPYC, Intel Xeon).", "search for the step's paths with the learned potential PET-MAD and D3(BJ), 2 runs (81 atoms): 920 to 2,795 s each on 16 vCPUs (AMD EPYC, Intel Xeon).", "starts for a second search with the learned potential PET-MAD and D3(BJ), 2 runs (81 atoms): 143 to 205 s each on 8 vCPUs (AMD EPYC, Intel Xeon).", "searches for saddles and their ends with a learned potential, and not DFT, 2 runs (81 atoms): 8 to 104 s each on one shared H100.", "search for the lowest product with the learned potential PET-MAD and D3(BJ) (81 atoms): 108 s on 16 vCPUs (AMD EPYC).", "r²SCAN+rVV10 relaxation in VASP, with the learned potential PET-MAD choosing the steps, 3 runs (79 to 80 atoms): 704 to 1,057 s each on 32 vCPUs (AMD EPYC, Intel Xeon).", "r²SCAN+rVV10 relaxation of a molecule in VASP, with the learned potential PET-MAD choosing the steps, 2 runs (1 to 2 atoms): 103 to 112 s each on 8 vCPUs (AMD EPYC).", "r²SCAN+rVV10 single point of a molecule in VASP, after a rough start in RPBE, 2 runs (1 to 2 atoms): 94 to 146 s each on 8 vCPUs (AMD EPYC).", "first guesses at the step's saddles with the learned potential PET-MAD and D3(BJ) (81 atoms): 200 s on 16 vCPUs (AMD EPYC).", "relaxations with a learned potential, and not DFT (80 atoms): 18 s on one shared H100.", "checks of the proposed structures with the learned potential PET-MAD and D3(BJ) (81 atoms): 21 s on 8 vCPUs (Intel Xeon).", "rev-vdW-DF2 single point of a molecule in VASP, after a rough start in RPBE, 2 runs (1 to 2 atoms): 34 to 72 s each on 8 vCPUs (AMD EPYC).", "RPBE single point of a molecule in VASP, after a rough start in RPBE, 2 runs (1 to 2 atoms): 20 to 32 s each on 8 vCPUs (AMD EPYC, Intel Xeon).", "HSE06-D3(BJ) single point of a molecule in VASP, after a rough start in RPBE, 2 runs (1 to 2 atoms): 30 to 55 s each on 8 vCPUs (AMD EPYC).", "rev-vdW-DF2 single point in VASP, after a rough start in RPBE, 2 runs (79 to 80 atoms): 327 to 422 s each on 16 vCPUs (AMD EPYC).", "RPBE single point in VASP, after a rough start in RPBE, 2 runs (79 to 80 atoms): 192 to 336 s each on 16 vCPUs (AMD EPYC).", "HSE06-D3(BJ) single point in VASP, after a rough start in RPBE, 2 runs (79 to 80 atoms): 1,023 to 1,459 s each on 32 vCPUs (AMD EPYC).", "r²SCAN+rVV10 force constants by finite differences in VASP, 2 runs (79 to 80 atoms): 2,354 to 3,882 s each on 32 vCPUs (Intel Xeon).", "r²SCAN+rVV10 force constants by finite differences in VASP, 2 runs (1 to 2 atoms): 263 to 307 s each on 8 vCPUs (AMD EPYC)."]}